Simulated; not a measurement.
{"step": "AlI3* → AlI2* + I*", "covered_by": "Al*, 13 in the cell, or 14.3 a nm²", "face": "CoAl(110)", "about": "Part of a network of reactions for the thermal atomic layer deposition of CoAl on itself. The slab was cut from the crystal at rev-vdW-DF2's lattice (a = 2.839 Å), and is 6.2 Å thick, with its lowest 50% of atoms held and Al and Co outermost. It's the face that NiAl and RhAl have lowest in rev-vdW-DF2, and its surface energy is 5% above that of CoAl's own lowest, (210), at the middle of the film's range of chemical potentials. In rev-vdW-DF2's tests of this slab with Cl, CO and an adatom, a finer k-mesh than the energies' moved an energy of adsorption by up to 0.02 eV (0.8%), a wider cell (where the site was the same) by 0.006 eV (0.3%), and more held layers by 0.04 eV (1.9%), where the percentages are of those energies' mean size. The clean slab has no moment in rev-vdW-DF2, but r²SCAN+rVV10 has a magnetic state that is 41 meV an atom lower, which isn't used.", "method": "Plane-wave PAW DFT in our DFT code. rev-vdW-DF2 made the structures and vibrations, from starts that learned potentials proposed, and r²SCAN+rVV10, optB88-vdW and RPBE are single points on those structures. optB88-vdW is close kin to rev-vdW-DF2, so their agreement shows little. RPBE has no dispersion, so it binds large fragments too weakly, to the slab and to each other. A star marks what is adsorbed. Energies are electronic, with no zero-point energy unless they say so. PET-MAD ran with D3 dispersion. The slab is Al32Co32, with its lowest 32 atoms held, in a cell of 0.91 nm² by 25 Å, with a dipole correction. Its k-mesh is 2×2 shifted for structures and 3×3 shifted for energies, which are extrapolated from a Gaussian smearing of 0.2 eV. Each energy had a search for lower electronic states. rev-vdW-DF2's also tested for a magnet, and the other methods have spin only where it found one. In a bond or a structure the slab's atoms are marked (s) and the layer's (l), and z is from the slab's highest atom under the layer alone. Atoms count as bonded within 1.22 times the sum of their covalent radii plus 0.1 Å, and hollows of different stacking aren't told apart. Wavenumbers are with the slab held still, so by the reduced mass the stretch of a bond to one of its atoms is too low, by up to about half where that atom is much the lighter. The layer is held still too, so the stretch of a heavy atom's bond to one of its light atoms can be several times too low. The layer serves as the surface. Its atoms stay near their places in the lowest arrangement found in which all touch the slab, and none of the slab's moves by over about 1.8 Å. Each energy is taken against that layer alone. Whatever the equation names is added to the whole layer. Whether such a layer would form, or last at a process's temperature, isn't tested here. Each reactant and product is at its lowest found, in a cell of its own with the whole layer.", "the_layer_alone_in_rev-vdW-DF2": {"copies_by_their_bonds": {"Al to 2 Al and 2 Co": 8, "Al to 2 Al": 3, "no bond to the slab": 2}, "contacts_of_bonding_length_between_copies": {"Al–Al": 30}}, "search": "The learned potential PET-MAD began 18 scans and 40 guesses with the bonds half made, and refined the lowest. DFT tried 1 of its lowest paths, and a lower one may exist. Moves between sites are taken to be faster than the step.", "known_errors": ["Against 15 barriers of small molecules on Ru, Rh, Ir and NiAl, derived from measurements (three are those of functionals that match molecular beams, one of them RPBE), the mean absolute error was 0.41 eV (46% of the mean size) in rev-vdW-DF2, 0.50 (55%) in r²SCAN+rVV10, 0.35 (39%) in optB88-vdW and 0.16 (18%) in RPBE. On average rev-vdW-DF2 put the 7 from the gas 0.56 eV (77%) too low, the 5 splittings on the surface 0.29 eV (31%) too low and the 3 recombinations 0.28 eV (22%) too high. In rev-vdW-DF2, 29 differences between them of over 0.2 eV (0.87 on average) were 58% off, and 86% had the right sign. So rev-vdW-DF2 missed our pass mark (0.2 eV and 25%, with differences under 50% off and 85% right in sign). RPBE met it. Trends between faces are barely tested. No measured case had a halogen, a precursor or a large ligand, or was on Mo or a silicide.", "In all 26 whole reactions that were checked against tabulated enthalpies (of metal halides, carbonyls and RuO₄), all four methods put the way from the gaseous precursor to the film too far uphill, by a mean 1.6 to 1.9 eV a molecule (47% to 57% of the mean size). Their spread doesn't show this error, and how it's shared among the steps is unknown.", "That check is of clean faces. Among spectators only two values were checked, water's binding among O on Ru and CO's barrier to burning among O on Rh (with 0.44 of a layer, against the measured 0.5), and the mean absolute error was 0.18 eV (20% of the mean size) in rev-vdW-DF2, 0.33 (37%) in r²SCAN+rVV10, 0.18 (21%) in optB88-vdW and 0.27 (30%) in RPBE. These are too few for a pass.", "A lower arrangement may exist. A fragment that is no step's reactant has seldom had such a start.", "Of 161 random states and tops on covered faces, a search twice as long from another seed found one lower by over 0.1 eV for 29 (18%), by 1.12 eV at most, and only a higher one for 25. It found one for 1 of the 2 that had none.", "In 14 random cases with no spin in the narrower cells, VASP's r²SCAN+rVV10 gave the saddles' heights over their two ends within 0.008 eV of this program's on average (1.0% of their mean size), and 0.04 eV at worst."], "outcome": "The top is a saddle that was converged on DFT's forces, with a negative curvature along its mode. DFT relaxations from its two sides gave the structures before and after it. Those could stop at 0.05 eV/Å, so either may be a shelf and no true minimum.", "top_above_the_reactants_eV": {"covered": {"rev-vdW-DF2": 0.06, "r²SCAN+rVV10": 0.11, "optB88-vdW": 0.06, "RPBE": 0.06, "range": "0.05 eV, of values near zero (0.05 eV without RPBE)"}, "clean": {"rev-vdW-DF2": 0.13, "r²SCAN+rVV10": 0.19, "optB88-vdW": 0.08, "RPBE": 0.11}}, "top_above_the_free_molecule_eV": {"covered": {"rev-vdW-DF2": -2.69, "r²SCAN+rVV10": -2.63, "optB88-vdW": -2.73, "RPBE": -1.82, "range": "0.91 eV, 37% of their mean size (0.10 eV without RPBE)", "signs": "agree"}, "clean": {"rev-vdW-DF2": -3.43, "r²SCAN+rVV10": -3.71, "optB88-vdW": -3.27, "RPBE": -1.98}}, "rise_of_the_top_from_the_clean_face_eV": {"rev-vdW-DF2": 0.73, "r²SCAN+rVV10": 1.08, "optB88-vdW": 0.54, "RPBE": 0.16, "range": "0.92 eV, 147% of their mean size (0.54 eV without RPBE)", "signs": "agree"}, "rates": {"about": "By transition-state theory, at kT/h over the highest in free energy of the top and the two sides, with no tunnelling, diffusion or count of equivalent paths. Where two fragments meet, a constant is per site, and is to be multiplied by both coverages. The adsorbate's atoms vibrate harmonically on a rigid slab, with imaginary modes and those under 50 cm⁻¹ raised to that, which understates the entropy of what is loosely bound. They leave out the layer's own vibrations and the entropy of its arrangements. The products apart have no energy here, so no rise to them is counted.", "°C": [200, 300, 400], "forward": {"rev-vdW-DF2_zero_point_change_to_the_top_eV": -0.01, "rev-vdW-DF2_prefactor_over_the_top_at_300_°C_per_s": "3.8e+12", "log10_rate_constant_per_s": {"rev-vdW-DF2": [12.0, 12.1, 12.2], "r²SCAN+rVV10": [11.5, 11.7, 11.8], "optB88-vdW": [12.0, 12.1, 12.2], "RPBE": [12.0, 12.1, 12.2], "range": [0.5, 0.4, 0.4], "range_without_RPBE": [0.5, 0.4, 0.4]}}, "from_the_gas": {"about": "Of an ideal gas that is trapped at every collision, and then either leaves or takes this step, on 15 sites a nm².", "collisions_per_site_and_s_at_10_Pa": [4000.0, 3600.0, 3400.0], "log10_chance_per_collision": {"rev-vdW-DF2": [0.0, 0.0, 0.0], "r²SCAN+rVV10": [0.0, 0.0, 0.0], "optB88-vdW": [0.0, 0.0, 0.0], "RPBE": [0.0, 0.0, 0.0], "range": [0.0, 0.0, 0.0], "range_without_RPBE": [0.0, 0.0, 0.0]}}}, "in_rev-vdW-DF2": {"apart": {"AlI3*": "Al to 2 Al; I to 1 Al (×3)"}, "along_the_path": {"before": {"eV_against_the_top_on_the_structures_mesh": -0.06, "parting_Al1–I3_Å": 2.8, "bonded": "Al to 2 Al; I to 1 Al (×3)"}, "top": {"eV_against_the_top_on_the_structures_mesh": 0.0, "parting_Al1–I3_Å": 3.2, "bonded": "Al to 4 Al; I to 1 Al (×3)"}, "after": {"eV_against_the_top_on_the_structures_mesh": -0.32, "parting_Al1–I3_Å": 4.71, "bonded": "Al to 6 Al; I to 1 Al (×3)"}}, "at_the_top": {"bonds_to_the_slab_Å": {"Al1–Al(l)": [2.77, 2.77, 2.99, 2.99], "I2–Al(l)": [2.68], "I3–Al(l)": [2.63], "I4–Al(l)": [2.68]}, "own_bonds_Å": {"Al1–I2": 2.87, "Al1–I3": 3.2, "Al1–I4": 2.87}, "bader_charge_e": -1.36, "bader_charges_e": {"Al1": 0.72, "I2": -0.7, "I3": -0.69, "I4": -0.7}, "work_function_eV": {"the_layer_alone": 4.09, "with_it": 4.67}, "wavenumbers_cm-1": "93i 20 22 27 48 51 66 104 107 120 197 230", "structure_Å": "Al1 0.00 0.00 4.02; I2 1.84 1.21 5.85; I3 -2.26 1.60 5.64; I4 -0.53 -2.14 5.86; Al(l) 2.17 1.93 3.29; Al(l) -0.18 1.81 1.94; Al(l) -1.09 -2.69 3.29; Al(l) -1.77 -0.43 1.94; Al(l) -2.78 1.97 3.08"}}, "doubts": ["Some of these results are doubtful; see the notes after them."], "notes_on_the_results": {"doubts": ["On PET-MAD 92 of 112 starts of AlI3* on the clean face broke up, so it may split as it lands. Its state is only the lowest that stayed whole.", "In AlI3* on the clean face one Al–I bond is 3.16 Å, against another's 2.51, so that ligand has nearly left.", "In AlI3* on the clean face one Al–I bond is 3.16 Å, against another's 2.51, so that ligand has nearly left."]}, "run_times": ["a search for a fragment's layers with the learned potential PET-MAD (84 atoms): 1,540 s on 16 vCPUs (AMD EPYC).", "anneals by molecular dynamics, and relaxations with a learned potential, and not DFT (77 atoms): 107 s on one shared H100.", "relaxations with a learned potential, and not DFT (77 atoms): 1 s on one shared H100.", "rev-vdW-DF2 relaxation of a slab in our DFT code, 5 runs (77 atoms): 33 to 51 s each on 16 vCPUs (AMD EPYC).", "rev-vdW-DF2 single point on a slab in our DFT code, with a search for lower electronic states, 4 runs (77 to 81 atoms): 25 to 890 s each on 16 vCPUs (AMD EPYC, Intel Xeon).", "a search for a fragment's poses with the learned potential PET-MAD (81 atoms): 659 s on 16 vCPUs (AMD EPYC).", "a search for a step's saddles with the learned potential PET-MAD (81 atoms): 772 s on 16 vCPUs (AMD EPYC).", "rev-vdW-DF2 search for a saddle and its ends in our DFT code, with the learned potential PET-MAD choosing the steps (81 atoms): 408 s on 16 vCPUs (Intel Xeon).", "r²SCAN+rVV10 single point on a slab in our DFT code, with a search for lower electronic states, 2 runs (77 to 81 atoms): 115 to 160 s each on 16 vCPUs (AMD EPYC, Intel Xeon).", "optB88-vdW single point on a slab in our DFT code, with a search for lower electronic states, 2 runs (77 to 81 atoms): 29 to 30 s each on 16 vCPUs (AMD EPYC).", "RPBE single point on a slab in our DFT code, with a search for lower electronic states, 2 runs (77 to 81 atoms): 22 to 29 s each on 16 vCPUs (AMD EPYC).", "rev-vdW-DF2 force constants of an adsorbate by finite differences in our DFT code (81 atoms): 283 s on 16 vCPUs (Intel Xeon)."]}